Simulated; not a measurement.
{"formula": "BaRh2SnSb", "space_group": "P4/nmm", "property": "electric field gradients and quadrupole couplings", "method": {"name": "r²SCAN", "program": "dft", "known_error": "In our tests on 74 crystals, none a known magnet or with a U, 83 quadrupole couplings lay typically 10% from the measured ones, but small ones can be far off, and in four salts with nearly degenerate d orbitals Fe's Mössbauer splittings were mostly 1.6 to 3 times too large."}, "notes": ["The gradients are for atoms at rest. Vzz is the tensor's principal value of largest size. A coupling is the size of eQVzz/h, for the isotope's tabulated quadrupole moment Q (Stone, IAEA, INDC(NDS)-0833, 2021). A site's number counts its element's sites in the structure's order.", "Spin–orbit coupling is left out, which can move the gradients at and beside Sn and Sb. In our tests it moved some heavy elements' by next to nothing, and Bi's in Bi₂Se₃ by over half.", "The gradients are those of the magnetic state, whose order, uneven filling of the orbitals or slight distortion can give a site a gradient or an asymmetry that the structure's symmetry forbids. Where it makes a site's atoms differ, the largest is given. An NQR line leaves out the hyperfine field of that order, which would split it.", "The remaining notes are on the crystal's structure and ground state.", "The magnetic orders were compared without spin–orbit coupling, which is strong on Rh, and can change which is lowest."], "caution": "Some of these results are doubtful; see the notes after them.", "structure": {"origin_choice": 2, "cell": {"a": 4.607, "c": 10.933}, "sites": [["Ba", "2c", 0.25, 0.25, 0.2474], ["Rh", "2a", 0.75, 0.25, 0], ["Rh", "2c", 0.25, 0.25, 0.6295], ["Sn", "2b", 0.75, 0.25, 0.5], ["Sb", "2c", 0.25, 0.25, 0.8771]], "relaxed_in": "r²SCAN", "starting_structure": "a calculated one from the Open Quantum Materials Database"}, "values": {"sites": {"Ba": {"Vzz_1e21_V_per_m2": 2.63, "asymmetry": 0.0, "isotope": "137Ba", "quadrupole_coupling_size_MHz": 15.0, "highest_NQR_line_MHz": 7.5}, "Rh1": {"Vzz_1e21_V_per_m2": -1.57, "asymmetry": 0.0}, "Rh2": {"Vzz_1e21_V_per_m2": -2.64, "asymmetry": 0.0}, "Sn": {"Vzz_1e21_V_per_m2": -11.0, "asymmetry": 0.0}, "Sb": {"Vzz_1e21_V_per_m2": -2.52, "asymmetry": 0.0, "Vzz_axis": "along c (towards a neighbouring Rh)", "isotope": "121Sb", "quadrupole_coupling_size_MHz": 33.1, "highest_NQR_line_MHz": 9.92}}}, "ground_state": {"method": "r²SCAN", "program": "dft", "energy_above_hull_meV_per_atom": 29, "magnetic_order": "antiferromagnetic", "kind_of_order_is_decided_in_this_method": false}, "notes_on_the_results": {"notes": ["By Löwdin's projections, Sb's p orbital along the axis of Vzz holds 1.13 electrons, and the two across it 1.11 each on average. These counts move charge from anions to cations, so they compare only between sites with like neighbours, and to about 0.03 electron. In our tests an imbalance of under 0.2 electron followed the gradient poorly.", "At Ba, Rh1, Rh2 and Sn, a coarser mesh of k-points may change the gradient by up to a quarter, or by 0.04 × 10²¹ V/m² where it is small.", "The remaining notes are on the crystal's structure and ground state.", "The magnetic order is undecided, since the lowest states are too close to rank with confidence. DFT often gives a metal weak moments that the real one lacks, so this one's may not be real."]}, "run_times": {"this_property": ["r²SCAN single point with electric field gradients, 2 runs (20 atoms, spin-polarised): 44 s (256 k-points) and 85 s (392 k-points) on 16 vCPUs (AMD EPYC).", "r²SCAN single point (20 atoms, 256 k-points, spin-polarised): 62 s on 16 vCPUs (AMD EPYC).", "Together these used 51 vCPU-minutes."]}}